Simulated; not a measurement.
{"formula": "La3Rh8Pt", "space_group": "R-3m", "property": "electric field gradients and quadrupole couplings", "method": {"name": "r²SCAN", "program": "dft", "known_error": "These runs use's own PAW data, which differ from the ground state's."}, "notes": ["The gradients are for atoms at rest. Vzz is the tensor's principal value of largest size. A coupling is the size of eQVzz/h, for the isotope's tabulated quadrupole moment Q (Stone, IAEA, INDC(NDS)-0833, 2021). A site's number counts its element's sites in the structure's order.", "Spin–orbit coupling is left out, which can move the gradients at and beside Pt. In our tests it moved some heavy elements' by next to nothing, and Bi's in Bi₂Se₃ by over half.", "We haven't compared a gradient at Pt with measurement, so the known error doesn't cover it."], "caution": "Some of these results are doubtful; see the notes after them.", "structure": {"cell": {"a": 5.336, "c": 26.588}, "sites": [["La", "3a", 0, 0, 0], ["La", "6c", 0, 0, 0.1371], ["Rh", "6c", 0, 0, 0.3322], ["Rh", "18h", 0.1667, 0.8333, 0.2527], ["Pt", "3b", 0, 0, 0.5]], "relaxed_in": "r²SCAN", "starting_structure": "a calculated one from the Open Quantum Materials Database"}, "values": {"sites": {"La1": {"Vzz_1e21_V_per_m2": 13.1, "asymmetry": 0.0, "isotope": "139La", "quadrupole_coupling_size_MHz": 65.3, "highest_NQR_line_MHz": 14.0}, "La2": {"Vzz_1e21_V_per_m2": 2.49, "asymmetry": 0.0, "isotope": "139La", "quadrupole_coupling_size_MHz": 12.4, "highest_NQR_line_MHz": 2.66}, "Rh1": {"Vzz_1e21_V_per_m2": -0.88, "asymmetry": 0.0}, "Rh2": {"Vzz_1e21_V_per_m2": -5.03, "asymmetry": 0.54}, "Pt": {"Vzz_1e21_V_per_m2": -27.5, "asymmetry": 0.0, "Vzz_axis": "along c"}}}, "ground_state": {"method": "r²SCAN", "program": "dft", "energy_above_hull_meV_per_atom": 0, "magnetic_order": "none"}, "notes_on_the_results": {"notes": ["By Löwdin's projections in the DFT code, Pt's d orbitals hold 8.92 electrons, and dxy + dx²−y² − (dxz + dyz)/2 − dz² is +0.11, with z along the axis of Vzz. These counts move charge from anions to cations, so they compare only between sites with like neighbours, and to about 0.03 electron. A positive imbalance makes Vzz more positive, but uneven p orbitals, which aren't counted, often outweigh it.", "The gradient at Pt is what is left of large parts that cancel.", "At La1, La2, Rh1 and Rh2, a coarser mesh of k-points may change the gradient by up to a quarter, or by 0.04 × 10²¹ V/m² where it is small."]}, "run_times": {"this_property": ["r²SCAN single point with electric field gradients (12 atoms, 864 k-points): 2.4 min on 4 vCPUs (Intel Xeon).", "r²SCAN single point with electric field gradients on a coarser k-mesh as a check (12 atoms, 500 k-points): 1.7 min on 4 vCPUs (Intel Xeon).", "r²SCAN single point (12 atoms, 500 k-points): 27 s on 4 vCPUs (AMD EPYC).", "Together these used 18 vCPU-minutes."]}}